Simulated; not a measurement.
{"formula": "PON", "space_group": "Cc", "property": "refractive index and optical absorption", "method": {"name": "r²SCAN by independent particles, moved to HSE06's gap, without excitons, local fields, phonons or spin–orbit coupling", "program": "dft", "known_error": "In our tests on 54 crystals with direct gaps over 1.2 eV, it missed the refractive index measured below the gap by 3% on average, while Abbe numbers were about a quarter too high, and absorption near the edge was often only half the measured."}, "notes": ["The onsets share the error of HSE06's gap. In our tests on 19 crystals other than halides to which it gave over 6 eV, HSE06 missed the measured gap, mostly an edge of absorption, by 0.65 eV on average, and was usually too narrow.", "The remaining notes are on the crystal's structure and ground state.", "The gap in r²SCAN is typically 20 to 30% too narrow, by our tests."], "structure": {"cell": {"a": 13.091, "b": 4.761, "c": 8.366, "beta": 127.1}, "sites": [["P", "4a", 0, 0.0542, 0], ["P", "4a", 0.1648, 0.2301, 0.4216], ["P", "4a", 0.3358, 0.2571, 0.0776], ["O", "4a", 0.1024, 0.1751, 0.5358], ["O", "4a", 0.2148, 0.4576, 0.9992], ["O", "4a", 0.3859, 0.3584, 0.9549], ["N", "4a", 0.0589, 0.2383, 0.1901], ["N", "4a", 0.2839, 0.0443, 0.5039], ["N", "4a", 0.4456, 0.2821, 0.3043]], "relaxed_in": "r²SCAN", "starting_structure": "a calculated one from the Alexandria database"}, "values": {"refractive_index_at_long_wavelengths": 1.77, "electronic_permittivity": 3.12, "refractive_index_at_589_nm": 1.79, "refractive_index_at_589_nm_by_polarisation": {"at 11° from a": 1.73, "along b": 1.77, "at 48° from c": 1.86}, "birefringence_at_long_wavelengths": 0.121, "birefringence_at_589_nm": 0.13, "abbe_number": 59, "onset_of_direct_absorption_at_1_per_μm_eV": 7.09, "onset_above_band_gap_eV": 0.25, "onset_of_direct_absorption_at_10_per_μm_eV": 7.29, "direct_absorption_at_589_nm_per_μm": 0, "efficiency_of_an_ideal_solar_cell_0.5_μm_thick_by_direct_absorption_percent": 0.0}, "ground_state": {"method": "r²SCAN", "program": "dft", "energy_above_hull_meV_per_atom": 24, "magnetic_order": "none"}, "notes_on_the_results": {"notes": ["Every transition is moved up by 1.05 eV, which makes the least direct gap 6.97 eV, as in HSE06. The band gap in HSE06 is 6.84 eV, and without phonons nothing is absorbed between the two.", "The transition across r²SCAN's least direct gap, at Γ, is weak: its Kane energy 2|p|²/m is 0.06 eV, as a mean over polarisations. The first transition at that point whose mean Kane energy is 1 eV or more lies 0.95 eV higher.", "The polarisations' onsets lie close together: their spread, from where one reaches 1 per μm to where all do, is 0.04 eV.", "Up to 14 eV, the mean ε₂, smoothed by 0.1 eV, has peaks of 3.4 at 8.3 eV, 3.4 at 8.8 eV, 3.7 at 9.6 eV and 3.2 at 11.8 eV.", "The remaining notes are on the crystal's structure and ground state.", "The crystal lies 24 meV per atom above another structure of this formula, one from the Materials Project in space group I2_12_12_1."]}, "run_times": {"this_property": ["HSE06 single point with band energies (18 atoms, 30 k-points, bands at 5 k-points): 17 s on 16 vCPUs (AMD EPYC).", "r²SCAN single point with independent-particle optics (18 atoms, 100 k-points, 100 bands, k·p interpolation between the k-points): 1.9 min on 4 vCPUs (Intel Xeon).", "r²SCAN single point with independent-particle optics (18 atoms, 100 k-points, 1 k-point for the optics, 35 empty bands): 55 s on 4 vCPUs (Intel Xeon).", "Together these used 16 vCPU-minutes."]}}